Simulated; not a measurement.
{"formula": "BaSbAsO6", "space_group": "P312", "property": "phonon spectrum", "method": {"name": "harmonic phonons by finite displacements in r²SCAN", "program": "The DFT code for the forces and phonopy 4.13 for the interpolation, with our own scripts for the force constants and sums", "known_error": "In our tests of r²SCAN on insulators without moments, the highest optical frequency at Γ, without any longitudinal shift, was typically 1.3% from the measured one (91 crystals) and the entropy at 298 K 1.2% (62), with nine in ten within about 6 and 4%, but one soft polar mode was 30% too low."}, "notes": ["The force constants are from frozen waves at 4 distinct wavevectors, on a superlattice that is at least 10 Å across.", "The LO–TO splitting is from Born charges and ε∞ found by perturbation theory with r²SCAN.", "The optical frequencies at Γ are without the shift of the longitudinal modes.", "The sums over the modes are given whether or not the crystal survives to each temperature, and leave out anharmonicity and thermal expansion.", "An instability between the calculated wavevectors could be missed, as could a weak one to a uniform strain.", "The Debye temperature is that of a Debye spectrum with the same mean frequency, and can lie far from the usual one, which rests on the sound waves.", "The dispersion's lines are in the reciprocal axes of the conventional cell, and run from Γ up to the wave that doubles the primitive cell. A point with * is interpolated, which is least sure for the lowest branches, and can make a real mode imaginary. At ζ = 0 the longitudinal modes have their shift for that direction.", "The values leave out spin–orbit coupling.", "The remaining notes are on the crystal's structure and ground state.", "The gap in r²SCAN is typically 20 to 30% too narrow, by our tests."], "values": {"has_imaginary_modes": false, "highest_frequency_cm-1": 721, "optical_frequencies_at_gamma_cm-1": [94, 94, 125, 173, 223, 223, 293, 309, 314, 314, 372, 372, 468, 468, 513, 513, 562, 562, 588, 644, 673, 700, 701, 701], "highest_longitudinal_frequency_at_gamma_cm-1": 721, "frequencies_at_zone_boundary_cm-1": {"L": [52, 74, 81, 107, 132, 143, 213, 231, 236, 268, 274, 283, 304, 397, 402, 477, 500, 539, 565, 569, 587, 622, 640, 681, 688, 705, 709], "A": [59, 59, 76, 76, 102, 156, 175, 217, 217, 296, 301, 317, 317, 372, 372, 474, 474, 515, 515, 567, 567, 621, 672, 697, 697, 701, 721], "M": [60, 68, 89, 106, 128, 141, 219, 229, 241, 271, 275, 280, 305, 391, 399, 483, 497, 529, 556, 579, 592, 629, 641, 682, 698, 704, 706]}, "dispersion_cm-1": {"(ζ, 0, 0)": {"ζ = 0": [0, 0, 0, 94, 108, 125, 173, 223, 226, 293, 309, 314, 340, 372, 387, 469, 480, 513, 561, 562, 588, 644, 672, 673, 700, 701, 712], "ζ = 1/4*": [39, 63, 82, 90, 120, 140, 168, 225, 232, 284, 290, 312, 323, 382, 391, 482, 487, 515, 565, 574, 579, 638, 657, 680, 699, 700, 711], "ζ = 1/2": [60, 68, 89, 106, 128, 141, 219, 229, 241, 271, 275, 280, 305, 391, 399, 483, 497, 529, 556, 579, 592, 629, 641, 682, 698, 704, 706]}, "(ζ, ζ, 0)": {"ζ = 0": [0, 0, 0, 94, 108, 125, 173, 223, 226, 293, 309, 314, 340, 372, 387, 469, 480, 513, 561, 562, 588, 644, 672, 673, 700, 701, 712], "ζ = 1/3*": [74, 74, 113, 119, 126, 143, 215, 222, 226, 258, 265, 306, 322, 364, 409, 470, 523, 533, 544, 573, 609, 626, 636, 682, 694, 703, 705], "ζ = 1/2": [60, 68, 89, 106, 128, 141, 219, 229, 241, 271, 275, 280, 305, 391, 399, 483, 497, 529, 556, 579, 592, 629, 641, 682, 698, 704, 706]}, "(0, 0, ζ)": {"ζ = 0": [0, 0, 0, 94, 94, 169, 175, 223, 223, 296, 309, 314, 314, 372, 372, 469, 469, 513, 513, 562, 562, 620, 673, 700, 701, 701, 721], "ζ = 1/4*": [36, 37, 67, 87, 88, 166, 174, 220, 221, 295, 306, 315, 317, 371, 373, 470, 473, 511, 517, 563, 565, 620, 672, 699, 699, 701, 721], "ζ = 1/2": [59, 59, 76, 76, 102, 156, 175, 217, 217, 296, 301, 317, 317, 372, 372, 474, 474, 515, 515, 567, 567, 621, 672, 697, 697, 701, 721]}}, "density_of_states": {"bin_width_cm-1": 40, "percent_of_modes": [0, 8, 9, 5, 3, 8, 5, 9, 2, 5, 2, 4, 5, 3, 10, 5, 4, 14, 0]}, "mean_frequency_cm-1": 387, "mean_frequency_by_element_cm-1": {"Ba": 96, "Sb": 241, "As": 308, "O": 474}, "debye_temperature_of_the_mean_frequency_K": 743, "widest_gap_cm-1": 49, "branch_groups": [{"branches": 9, "range_cm-1": [0, 242], "kinetic_energy_percent": {"O": 34, "Ba": 33, "Sb": 21, "As": 12}}, {"branches": 4, "range_cm-1": [253, 340], "kinetic_energy_percent": {"O": 69, "As": 16, "Sb": 14}}, {"branches": 2, "range_cm-1": [363, 419], "kinetic_energy_percent": {"O": 59, "As": 33}}, {"branches": 12, "range_cm-1": [468, 721], "kinetic_energy_percent": {"O": 92}}], "zero_point_energy_meV_per_atom": 72.1, "vibrational_free_energy_meV_per_atom": {"50 K": 72, "100 K": 70, "200 K": 61, "298 K": 44, "600 K": -40, "1000 K": -207}, "vibrational_entropy_J_per_K_mol_atoms": {"50 K": 1.8, "100 K": 5.4, "200 K": 12.7, "298 K": 19.1, "600 K": 33.7, "1000 K": 45.7}, "isochoric_heat_capacity_J_per_K_mol_atoms": {"50 K": 3.4, "100 K": 7.4, "200 K": 14.0, "298 K": 18.2, "600 K": 22.8, "1000 K": 24.1}, "isochoric_specific_heat_at_298_K_J_per_g_K": 0.381, "mean_on_site_force_constant_N_per_m": {"Ba": 90, "Sb": 617, "As": 544, "O": 245}, "rms_displacement_along_one_axis_at_298_K_Å": {"Ba": 0.092, "Sb": 0.068, "As": 0.069, "O": 0.088}, "rms_displacement_along_one_axis_at_0_K_Å": {"Ba": 0.038, "Sb": 0.031, "As": 0.034, "O": 0.055}, "rms_displacement_by_axis_at_298_K_Å": {"Ba": {"c": 0.076, "perpendicular to c": 0.099}, "Sb": {"c": 0.079, "perpendicular to c": 0.062}, "As": {"c": 0.079, "perpendicular to c": 0.063}, "O": {"c": 0.094, "perpendicular to c": 0.086}}}, "structure": {"cell": {"a": 5.118, "c": 5.831}, "sites": [["Ba", "1a", 0, 0, 0], ["Sb", "1d", "1/3", "2/3", 0.5], ["As", "1f", "2/3", "1/3", 0.5], ["O", "6l", 0.3955, 0.0203, 0.3153]], "relaxed_in": "r²SCAN", "starting_structure": "a calculated one from the Alexandria database"}, "ground_state": {"method": "r²SCAN", "program": "dft", "energy_above_hull_meV_per_atom": 17, "magnetic_order": "none"}, "notes_on_the_results": {"notes": ["The zone's boundary is listed only where a wave doubles the cell. The softest mode there has 57% of its kinetic energy on Ba, 17% on Sb and 17% on O, and moves the atoms mostly perpendicular to c. Ba moves furthest."]}, "run_times": {"this_property": ["r²SCAN single point, 47 runs: from 8 s (9 atoms, 96 k-points) to 29 s (18 atoms, 48 k-points) on 4 vCPUs (AMD EPYC), summing to 16 min.", "r²SCAN DFPT permittivity and Born charges with their ground state (9 atoms, 81 k-points, further k-points of its own for the field's response): 32 s on 4 vCPUs (AMD EPYC).", "phonopy, phonon spectrum and thermal properties from given force constants (9 atoms): 3 s on 4 vCPUs (AMD EPYC).", "phonopy, phonon density of states from given force constants (9 atoms): 2 s on 4 vCPUs (AMD EPYC).", "phonopy, phonon dispersion from given force constants (9 atoms): 2 s on 4 vCPUs (AMD EPYC).", "Together these used 67 vCPU-minutes."]}}